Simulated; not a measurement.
{"formula": "Sc2Mg2Fe", "space_group": "I4/mmm", "property": "relaxed structure and formation energy", "method": {"name": "r²SCAN", "program": "dft", "known_error": "On magnetic metals in our tests, it missed measured formation enthalpies by 0.08 eV per atom and volumes by 2% on average. Its competing phases and elements may have used any of our builds. Put on one zero, their energies agreed within 0.13 meV per atom in nine of ten, but about one magnetic run in fifty ended in another state."}, "notes": ["A learned potential took the relaxation's first steps, and DFT finished it. No distortion of lower symmetry was looked for, except any that an order of spins or orbitals brings, so the crystal may be unstable against one.", "The hull is built from a list of measured and predicted phases of these elements, in the same method. Most of those were relaxed by a learned potential and then loosely by DFT, which in a few left the potential's cell as it was.", "In our tests the cohesive energies of 22 transition metals missed by 0.4 eV per atom on average, and a compound carries its elements' errors in proportion.", "The states at the Fermi level are averaged over about 0.1 eV.", "The formation energy is relative to hcp Sc (ferromagnetic in r²SCAN, unlike the real metal; the moments lower that metal by about 40 meV per Sc atom), hcp Mg and ferromagnetic bcc Fe.", "Our list of phases has no other structure of this formula, so none was compared.", "r²SCAN puts the magnetic metals Cr, Fe and Co too low in energy beside many of their compounds, so one that has been made can seem unstable, most of all where that element is among its competing phases. In our tests, the formation energies of CoSb, Co₂P, Zr₂Co, HfCo₂, FeGe, FeSi and Cr₃Si lay about 0.1 to 0.2 eV per atom above measured ones, but those of Pt's alloys with Cr or Fe (CrPt₃, FePt, FePt₃ and Fe₃Pt) lay about as far below.", "r²SCAN can give a metal moments that are too large, or that the real one lacks, and can choose the wrong order."], "structure": {"cell": {"a": 3.238, "c": 19.681}, "sites": [["Sc", "4e", 0, 0, 0.4215], ["Mg", "4e", 0, 0, 0.1963], ["Fe", "2a", 0, 0, 0]], "relaxed_in": "r²SCAN", "before_relaxation": {"source": "a calculated one from the Alexandria database", "space_group": "I4/mmm", "cell": {"a": 3.153, "c": 20.119}, "sites": [["Sc", "4e", 0, 0, 0.4258], ["Mg", "4e", 0, 0, 0.1949], ["Fe", "2a", 0, 0, 0]]}}, "values": {"formation_energy_eV_per_atom": -0.045, "energy_above_hull_meV_per_atom": 31, "cohesive_energy_eV_per_atom": 3.27, "band_gap_eV": 0.0, "states_at_fermi_level_per_eV_per_atom": 0.62, "unenhanced_sommerfeld_coefficient_mJ_per_K2_per_mol_of_atoms": 1.46, "density_g_per_cm3": 3.13, "volume_Å3_per_atom": 20.63, "magnetic_order": "antiferromagnetic", "kind_of_order_is_decided_in_this_method": true, "net_moment_μB_per_formula_unit": 0.0, "dimensions_of_bonding": 3, "is_polar": false, "nearest_neighbours_Å": {"Sc–Fe": 2.76, "Mg–Mg": 3.11}, "neighbours": {"Sc": "4 Fe at 2.76 Å, 5 Sc (1 at 3.09 and 4 at 3.24 Å) and 4 Mg at 3.26 Å", "Mg": "8 Mg (4 at 3.11 and 4 at 3.24 Å) and 4 Sc at 3.26 Å [cuboctahedron]", "Fe": "8 Sc at 2.76 Å [cube]"}, "shortest_distances_of_other_pairs_Å": {"Fe–Fe": 3.24, "Mg–Fe": 3.86}, "lowest_mixture_of_other_formulas": [{"formula": "ScMg", "space_group": "Pm-3m", "share_of_atoms": 0.5, "formation_energy_eV_per_atom": -0.039, "structure_is_from": "the Materials Project"}, {"formula": "ScFe2", "space_group": "Fd-3m", "share_of_atoms": 0.3, "formation_energy_eV_per_atom": -0.164, "structure_is_from": "the Materials Project"}, {"formula": "ScMg3", "space_group": "P6_3/mmc", "share_of_atoms": 0.2, "formation_energy_eV_per_atom": -0.033, "structure_is_from": "the Materials Project"}], "energy_above_that_mixture_meV_per_atom": 31}, "notes_on_the_results": {"notes": ["The relaxed crystal is itself among the listed phases, one from Alexandria."]}, "run_times": {"relaxation_and_ground_state": ["The learned potential PET-OMat, first guess at the structure, which DFT may not use (5 atoms): 9 s on 4 vCPUs (AMD EPYC).", "r²SCAN single point, 8 runs: from 6 s (5 atoms, 576 k-points, light settings) to 39 s (10 atoms, 200 k-points, spin-polarised, light settings) on 4 vCPUs (AMD EPYC), summing to 2.2 min.", "r²SCAN single point, 7 runs (spin-polarised): from 10 s (10 atoms, 288 k-points, light settings) to 28 s (20 atoms, 144 k-points, light settings) on 16 vCPUs (AMD EPYC), summing to 1.8 min.", "r²SCAN relaxation, 2 runs (5 atoms, 400 k-points): 12 s (6 steps) and 36 s (spin-polarised, 8 steps) on 4 vCPUs (AMD EPYC).", "r²SCAN relaxation (10 atoms, 196 k-points, spin-polarised, 5 steps): 12 s on 16 vCPUs (AMD EPYC).", "r²SCAN single point, 2 runs (5 atoms, spin-polarised, light settings): 17 s (400 k-points) and 23 s (392 k-points) on 4 vCPUs (AMD EPYC).", "r²SCAN single point with band energies (10 atoms, 512 k-points, bands at 126 k-points, spin-polarised): 24 s on 16 vCPUs (AMD EPYC).", "Together these used 53 vCPU-minutes."]}}